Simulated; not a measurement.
{"material": "Sc₃RuC₄ on GaSb(001)", "family": "metallic compounds on III–V and II–VI semiconductors", "design": {"semiconductor": "GaSb", "face": "(001)", "contact": "Sc3RuC4"}, "name": "Sc₃RuC₄ on GaSb(001)", "semiconductor": "GaSb", "semiconductor_face": "(001)", "contact": "Sc3RuC4", "contact_structure": "relaxed from COD 4302610", "contact_space_group": "Immm", "spin": "none, so any magnetic order is left out", "terminating_element": null, "segregated_element": null, "method": "Periodic cells of alternating semiconductor and contact, each with two interfaces and its own orientation of the contact, which takes the strain. The learned potential PET-MAD chose each cell's endings and arrangement. Our DFT code then relaxed all but the semiconductor's middle in r²SCAN (PAW, 480 eV). A barrier joins r²SCAN's Fermi level to the bulk's HSE06 band edges through the electrostatic potential in that middle, with spin–orbit coupling in the valence edge. It and the interface energy are means of the cell's two interfaces. The interface energy is against the bulk semiconductor and the strained contact, whose strain energy is the learned potential's, at the chemical potentials given, which are in the middle of any range that is left free, and against the pure element for any added atoms. That with no reservoir has each cell at the potentials that favour it least, of those that the two crystals allow. A relaxation has settled once its forces are under 0.12 eV/Å and the next step promises under 0.03 eV, or once they are under 0.35 eV/Å and two steps have gained under 0.03 eV.", "check_against_measurements": {"summary": "This method failed its comparison with measurements on such contacts. Against 47 published barriers of cleanly laid contacts on III–V crystals, nearly all pure metals and two on an antimony-covered face, it was 0.30 eV off (root mean square), and 0.19 eV too low on average. The difference between two contacts on one crystal was 0.22 eV off, which is worse than the 0.17 eV of predicting none, though the difference between two semiconductors under one metal did beat that. These compounds, the ordered alloys and interface energies are unchecked. So these values are this method's, and aren't known to be a real contact's.", "properties": {}}, "notes": ["every interface is clean and at 0 K; the search lets the outer 3 to 4 Å of each crystal mix, which for a reactive metal can take up most or all of the contact, as that may be only 11 Å thick", "the search is short and can miss the lowest arrangement, and the barriers have no image lowering or band bending", "the k-mesh is shifted to leave out the zone's centre, so states at a band's very edge aren't sampled; a negative barrier means that the Fermi level lies in the band, and its size is rough", "VASP supplied the band edges' small steps from the k-mesh to the true extrema, and the spin–orbit shift"], "caution": "Some of these results are doubtful; see the notes after them.", "electron_barrier_eV": 0.15, "hole_barrier_eV": 0.39, "hse06_band_gap_eV": 0.54, "interface_energy_J_per_m2": 0.01, "interface_energy_with_no_reservoir_J_per_m2": 1.52, "values_are": "means over the cells", "cells_without_a_result": 0, "barrier_standard_error_eV": 0.16, "barrier_standard_error_is": "from the difference between a cell's two interfaces", "chemical_potentials_against_the_elements_eV": {"Ga": -0.23, "Sb": -0.23, "Sc": -0.59, "Ru": -1.76, "C": -0.44}, "cells": [{"contact_face": "(101)", "contact_strains_percent": [1.6, -3.5], "area_angstrom2": 112.8, "formula": "C64Ga48Ru16Sb54Sc64", "electron_barrier_eV": -0.01, "hole_barrier_eV": 0.54, "interface_energy_J_per_m2": 0.02, "rough_electron_barriers_at_the_semiconductors_upper_and_lower_faces_from_the_field_in_its_middle_eV": [-0.23, 0.22], "k_mesh": [4, 2, 1], "largest_force_eV_per_angstrom": 0.033, "relaxation_settled": true, "thickest_mixed_layer_angstrom": 1.7, "contact_atoms": 144, "contact_atoms_over_3.6_angstrom_from_the_semiconductors": 116, "structure_from_the_learned_potential": {"lattice_angstrom": [[8.672, 0.0, 0.0], [0.0, 13.008, 0.0], [0.008, -0.322, 42.245]], "species": ["Sc", "Sc", "Sc", "Sc", "C", "C", "C", "C", "C", "C", "C", "C", "Ru", "Ru", "Ru", "Ru", "C", "C", "C", "C", "C", "C", "C", "C", "Sc", "Sc", "Sc", "Sc", "Sc", "Sc", "Sc", "Sc", "Sc", "Sc", "Sc", "Sc", "Ga", "Sb", "Sb", "Sb", "Sb", "Ga", "Sb", "Sb", "Sc", "Sc", "Ga", "Ga", "Ga", "Ga", "Sb", "Sb", "Sb", "Sb", "Sb", "Sb", "Ga", "Ga", "Ga", "Ga", "Ga", "Ga", "Sb", "Sb", "Sb", "Sb", "Sb", "Sb", "Ga", "Ga", "Ga", "Ga", "Ga", "Ga", "Sb", "Sb", "Sb", "Sb", "Sb", "Sb", "Ga", "Ga", "Ga", "Ga", "Ga", "Ga", "Sb", "Sb", "Sb", "Sb", "Sb", "Sb", "Ga", "Ga", "Ga", "Ga", "Ga", "Ga", "Sb", "Sb", "Sb", "Sb", "Sb", "Sb", "Ga", "Ga", "Ga", "Ga", "Ga", "Ga", "Sb", "Sb", "Sb", "Sb", "Sb", "Sb", "Ga", "Ga", "Ga", "Ga", "Ga", "Ga", "Sb", "Sb", "Sb", "Sb", "Sb", "Sb", "Ga", "Ga", "Ga", "Ga", "Ga", "Ga", "Sc", "Sc", "Sb", "Sb", "Sb", "Sb", "Sb", "Sb", "Sc", "Sc", "Sc", "Sc", "Sc", "Sc", "Sc", "Sc", "Sc", "Sc", "Sc", "Sc", "C", "C", "C", "C", "C", "C", "C", "C", "Ru", "Ru", "Ru", "Ru", "C", "C", "C", "C", "C", "C", "C", "C", "Sc", "Sc", "Sc", "Sc", "Sc", "Sc", "Sc", "Sc", "Sc", "Sc", "Sc", "Sc", "C", "C", "C", "C", "C", "C", "C", "C", "Ru", "Ru", "Ru", "Ru", "C", "C", "C", "C", "C", "C", "C", "C", "Sc", "Sc", "Sc", "Sc", "Sc", "Sc", "Sc", "Sc", "Sc", "Sc", "Sc", "Sc", "C", "C", "C", "C", "C", "C", "C", "C", "Ru", "Ru", "Ru", "Ru", "C", "C", "C", "C", "C", "C", "C", "C", "Sc", "Sc", "Sc", "Sc", "Sc", "Sc", "Sc", "Sc"], "cartesian_positions_angstrom": [[6.501, 1.184, -17.995], [2.164, 1.217, -17.992], [8.669, 7.722, -17.962], [4.327, 7.723, -17.962], [2.886, 12.059, -17.432], [1.437, 12.06, -17.433], [5.772, 12.048, -17.42], [7.223, 12.048, -17.416], [5.051, 5.557, -17.347], [7.941, 5.558, -17.346], [0.711, 5.558, -17.338], [3.61, 5.56, -17.337], [8.671, 10.459, -17.154], [4.328, 10.459, -17.155], [6.499, 3.94, -17.064], [2.164, 3.975, -17.028], [5.058, 2.381, -16.571], [7.942, 2.378, -16.573], [0.712, 2.4, -16.552], [3.615, 2.398, -16.555], [5.776, 8.935, -16.555], [7.221, 8.94, -16.544], [1.439, 8.92, -16.52], [2.884, 8.926, -16.504], [4.296, 0.196, -16.045], [6.498, 6.749, -16.012], [0.033, 0.195, -16.043], [2.162, 6.724, -15.957], [2.164, 10.944, -15.538], [6.499, 10.944, -15.514], [8.609, 4.337, -15.435], [4.39, 4.338, -15.434], [6.501, 2.043, -14.868], [8.648, 8.872, -14.841], [4.359, 8.877, -14.842], [2.166, 2.287, -14.82], [2.143, 12.979, -13.516], [0.114, 6.458, -13.352], [4.226, 6.463, -13.357], [4.53, 11.414, -13.323], [8.462, 11.399, -13.319], [6.51, 8.215, -12.956], [8.577, 2.552, -12.914], [4.429, 2.552, -12.914], [6.5, 4.762, -12.682], [2.164, 10.682, -11.897], [2.174, 6.334, -11.539], [2.171, 1.94, -11.502], [6.496, 11.116, -11.41], [6.506, 2.295, -11.171], [6.503, 8.697, -10.252], [2.171, 8.534, -10.061], [2.172, 12.814, -9.942], [2.168, 4.201, -10.004], [6.503, 4.648, -9.862], [6.504, 0.122, -9.778], [4.352, 8.635, -8.565], [8.656, 8.638, -8.568], [4.302, 4.356, -8.423], [0.032, 4.357, -8.423], [0.069, 0.017, -8.348], [4.27, 0.019, -8.344], [4.328, 2.201, -6.873], [4.34, 6.528, -6.912], [4.341, 10.791, -6.933], [0.009, 2.2, -6.875], [-0.004, 6.531, -6.913], [-0.004, 10.791, -6.933], [6.504, 10.84, -5.366], [6.504, 2.168, -5.366], [6.504, 6.504, -5.366], [2.168, 10.84, -5.366], [2.168, 2.168, -5.366], [2.168, 6.504, -5.366], [6.504, 13.008, -3.833], [6.504, 4.336, -3.833], [6.504, 8.672, -3.833], [2.168, 13.008, -3.833], [2.168, 4.336, -3.833], [2.168, 8.672, -3.833], [0.0, 8.672, -2.3], [0.0, 0.0, -2.3], [0.0, 4.336, -2.3], [4.336, 8.672, -2.3], [4.336, 0.0, -2.3], [4.336, 4.336, -2.3], [0.0, 10.84, -0.766], [0.0, 2.168, -0.766], [0.0, 6.504, -0.766], [4.336, 10.84, -0.766], [4.336, 2.168, -0.766], [4.336, 6.504, -0.766], [2.168, 6.504, 0.766], [2.168, 10.84, 0.766], [2.168, 2.168, 0.766], [6.504, 6.504, 0.766], [6.504, 10.84, 0.766], [6.504, 2.168, 0.766], [2.168, 8.672, 2.3], [2.168, 13.008, 2.3], [2.168, 4.336, 2.3], [6.504, 8.672, 2.3], [6.504, 13.008, 2.3], [6.504, 4.336, 2.3], [4.336, 4.336, 3.833], [4.336, 8.672, 3.833], [4.336, 0.0, 3.833], [0.0, 4.336, 3.833], [0.0, 8.672, 3.833], [0.0, 0.0, 3.833], [4.336, 6.504, 5.366], [4.336, 10.84, 5.366], [4.336, 2.168, 5.366], [0.0, 6.504, 5.366], [0.0, 10.84, 5.366], [0.0, 2.168, 5.366], [6.504, 2.148, 6.908], [6.504, 6.657, 6.904], [6.504, 10.902, 6.85], [2.168, 2.17, 6.916], [2.168, 6.431, 6.841], [2.168, 10.692, 6.905], [2.175, 4.359, 8.446], [6.508, 12.985, 8.451], [2.172, 8.516, 8.496], [6.512, 4.455, 8.423], [6.506, 8.824, 8.51], [2.172, 12.882, 8.458], [4.372, 0.044, 9.987], [4.325, 4.372, 9.975], [0.029, 4.375, 9.976], [8.644, 0.049, 9.989], [0.024, 8.633, 10.3], [4.316, 8.644, 10.302], [6.501, 6.718, 10.52], [2.161, 10.626, 10.55], [4.332, 2.207, 11.412], [8.669, 2.211, 11.414], [0.075, 5.927, 12.183], [4.439, 11.465, 12.133], [8.56, 11.47, 12.138], [4.262, 5.916, 12.187], [4.35, 8.872, 13.192], [8.662, 8.875, 13.192], [6.497, 3.042, 13.305], [2.165, 3.026, 13.31], [4.338, 0.706, 13.952], [8.662, 0.709, 13.952], [6.501, 6.858, 14.09], [2.165, 6.88, 14.108], [2.164, 11.187, 14.368], [6.502, 11.186, 14.415], [8.674, 4.74, 14.829], [4.331, 4.739, 14.833], [2.887, 8.977, 14.928], [1.442, 8.981, 14.936], [5.781, 8.975, 14.949], [7.222, 8.973, 14.945], [7.933, 2.594, 15.081], [3.598, 2.59, 15.08], [0.728, 2.592, 15.084], [5.065, 2.592, 15.085], [2.166, 1.016, 15.514], [6.503, 1.02, 15.52], [8.671, 7.506, 15.679], [4.339, 7.506, 15.68], [3.613, 12.412, 15.808], [0.717, 12.418, 15.812], [5.049, 12.417, 15.817], [7.953, 12.414, 15.815], [7.223, 5.936, 16.068], [5.781, 5.932, 16.07], [1.445, 5.936, 16.073], [2.887, 5.94, 16.072], [4.328, 10.232, 16.411], [0.005, 10.233, 16.412], [6.504, 3.755, 16.578], [2.166, 3.754, 16.58], [6.505, 7.959, 17.162], [8.672, 1.44, 17.117], [2.168, 7.959, 17.164], [4.333, 1.44, 17.117], [4.337, 5.638, 17.865], [6.504, 12.131, 17.688], [8.671, 5.638, 17.864], [2.168, 12.131, 17.684], [5.038, 3.434, 18.38], [7.209, 9.963, 18.296], [0.702, 3.434, 18.38], [2.873, 9.964, 18.295], [5.793, 9.964, 18.293], [7.964, 3.435, 18.379], [1.457, 9.964, 18.294], [3.629, 3.435, 18.379], [6.504, 1.868, 18.754], [8.672, 8.406, 18.762], [2.168, 1.869, 18.76], [4.337, 8.406, 18.76], [5.801, 6.84, 19.225], [7.965, 0.308, 19.142], [1.465, 6.841, 19.225], [3.628, 0.308, 19.142], [5.042, 0.312, 19.147], [7.207, 6.844, 19.23], [0.707, 0.312, 19.147], [2.871, 6.844, 19.229], [6.506, 4.63, 19.804], [8.674, 11.143, 19.721], [2.169, 4.632, 19.804], [4.336, 11.143, 19.721], [6.505, 8.841, 20.381], [8.672, 2.311, 20.4], [2.17, 8.842, 20.38], [4.338, 2.311, 20.4], [4.337, 6.527, 21.037], [6.506, 0.016, 20.978], [8.675, 6.527, 21.037], [2.17, 0.018, 20.979], [5.04, 4.332, 21.61], [7.208, 10.838, 21.555], [0.704, 4.334, 21.611], [2.872, 10.84, 21.557], [5.798, 10.839, 21.555], [7.967, 4.333, 21.61], [1.462, 10.841, 21.557], [3.63, 4.336, 21.611], [6.507, 2.768, 22.034], [8.675, 9.276, 21.998], [2.171, 2.772, 22.032], [4.338, 9.276, 21.999], [5.8, 7.705, 22.432], [7.967, 1.2, 22.419], [1.464, 7.706, 22.434], [3.631, 1.201, 22.419], [5.045, 1.204, 22.422], [7.211, 7.708, 22.433], [0.708, 1.204, 22.422], [2.875, 7.709, 22.436], [6.507, 5.524, 23.036], [8.677, 12.03, 22.978], [2.171, 5.527, 23.044], [4.339, 12.03, 22.978], [6.508, 9.702, 23.605], [8.678, 3.203, 23.65], [2.171, 9.705, 23.608], [4.336, 3.203, 23.649]]}, "structure_relaxed_in_r2scan": {"lattice_angstrom": [[8.672, 0.0, 0.0], [0.0, 13.008, 0.0], [-0.001, -0.36, 42.287]], "species": ["Sc", "Sc", "Sc", "Sc", "C", "C", "C", "C", "C", "C", "C", "C", "Ru", "Ru", "Ru", "Ru", "C", "C", "C", "C", "C", "C", "C", "C", "Sc", "Sc", "Sc", "Sc", "Sc", "Sc", "Sc", "Sc", "Sc", "Sc", "Sc", "Sc", "Ga", "Sb", "Sb", "Sb", "Sb", "Ga", "Sb", "Sb", "Sc", "Sc", "Ga", "Ga", "Ga", "Ga", "Sb", "Sb", "Sb", "Sb", "Sb", "Sb", "Ga", "Ga", "Ga", "Ga", "Ga", "Ga", "Sb", "Sb", "Sb", "Sb", "Sb", "Sb", "Ga", "Ga", "Ga", "Ga", "Ga", "Ga", "Sb", "Sb", "Sb", "Sb", "Sb", "Sb", "Ga", "Ga", "Ga", "Ga", "Ga", "Ga", "Sb", "Sb", "Sb", "Sb", "Sb", "Sb", "Ga", "Ga", "Ga", "Ga", "Ga", "Ga", "Sb", "Sb", "Sb", "Sb", "Sb", "Sb", "Ga", "Ga", "Ga", "Ga", "Ga", "Ga", "Sb", "Sb", "Sb", "Sb", "Sb", "Sb", "Ga", "Ga", "Ga", "Ga", "Ga", "Ga", "Sb", "Sb", "Sb", "Sb", "Sb", "Sb", "Ga", "Ga", "Ga", "Ga", "Ga", "Ga", "Sc", "Sc", "Sb", "Sb", "Sb", "Sb", "Sb", "Sb", "Sc", "Sc", "Sc", "Sc", "Sc", "Sc", "Sc", "Sc", "Sc", "Sc", "Sc", "Sc", "C", "C", "C", "C", "C", "C", "C", "C", "Ru", "Ru", "Ru", "Ru", "C", "C", "C", "C", "C", "C", "C", "C", "Sc", "Sc", "Sc", "Sc", "Sc", "Sc", "Sc", "Sc", "Sc", "Sc", "Sc", "Sc", "C", "C", "C", "C", "C", "C", "C", "C", "Ru", "Ru", "Ru", "Ru", "C", "C", "C", "C", "C", "C", "C", "C", "Sc", "Sc", "Sc", "Sc", "Sc", "Sc", "Sc", "Sc", "Sc", "Sc", "Sc", "Sc", "C", "C", "C", "C", "C", "C", "C", "C", "Ru", "Ru", "Ru", "Ru", "C", "C", "C", "C", "C", "C", "C", "C", "Sc", "Sc", "Sc", "Sc", "Sc", "Sc", "Sc", "Sc"], "cartesian_positions_angstrom": [[6.504, 1.221, -17.989], [2.168, 1.249, -18.003], [8.676, 7.76, -17.972], [4.332, 7.76, -17.972], [2.884, 12.084, -17.452], [1.452, 12.084, -17.452], [5.783, 12.071, -17.444], [7.225, 12.071, -17.445], [5.056, 5.586, -17.335], [7.952, 5.586, -17.334], [0.716, 5.58, -17.334], [3.62, 5.58, -17.334], [8.677, 10.497, -17.143], [4.331, 10.497, -17.142], [6.504, 3.973, -17.069], [2.168, 4.006, -17.02], [5.047, 2.413, -16.606], [7.961, 2.413, -16.606], [0.709, 2.44, -16.582], [3.628, 2.44, -16.582], [5.796, 8.982, -16.563], [7.213, 8.982, -16.563], [1.458, 8.968, -16.564], [2.879, 8.969, -16.563], [4.289, 0.24, -16.005], [6.504, 6.788, -15.95], [0.048, 0.24, -16.005], [2.168, 6.795, -15.916], [2.168, 10.967, -15.531], [6.504, 11.024, -15.526], [8.61, 4.369, -15.443], [4.399, 4.369, -15.443], [6.504, 2.04, -14.843], [8.664, 8.931, -14.804], [4.345, 8.931, -14.803], [2.168, 2.334, -14.816], [2.169, 13.017, -13.513], [0.129, 6.466, -13.362], [4.208, 6.466, -13.362], [4.57, 11.428, -13.322], [8.44, 11.428, -13.322], [6.504, 8.154, -12.961], [8.601, 2.571, -12.958], [4.408, 2.572, -12.958], [6.505, 4.762, -12.729], [2.168, 10.642, -12.032], [2.168, 6.381, -11.514], [2.168, 2.001, -11.46], [6.505, 11.209, -11.408], [6.504, 2.269, -11.19], [6.503, 8.776, -10.267], [2.168, 8.603, -10.036], [2.168, 12.808, -10.006], [2.168, 4.232, -9.96], [6.504, 4.632, -9.878], [6.504, 0.152, -9.71], [4.372, 8.649, -8.576], [8.636, 8.649, -8.577], [4.321, 4.348, -8.409], [0.016, 4.348, -8.409], [0.111, 0.007, -8.357], [4.225, 0.008, -8.357], [4.321, 2.187, -6.867], [4.346, 6.538, -6.912], [4.344, 10.787, -6.923], [0.015, 2.187, -6.868], [-0.01, 6.539, -6.912], [-0.008, 10.786, -6.923], [6.504, 10.84, -5.366], [6.504, 2.168, -5.366], [6.504, 6.504, -5.366], [2.168, 10.84, -5.366], [2.168, 2.168, -5.366], [2.168, 6.504, -5.366], [6.504, 13.008, -3.833], [6.504, 4.336, -3.833], [6.504, 8.672, -3.833], [2.168, 13.008, -3.833], [2.168, 4.336, -3.833], [2.168, 8.672, -3.833], [0.0, 8.672, -2.3], [0.0, 0.0, -2.3], [0.0, 4.336, -2.3], [4.336, 8.672, -2.3], [4.336, 0.0, -2.3], [4.336, 4.336, -2.3], [0.0, 10.84, -0.766], [0.0, 2.168, -0.766], [0.0, 6.504, -0.766], [4.336, 10.84, -0.766], [4.336, 2.168, -0.766], [4.336, 6.504, -0.766], [2.168, 6.504, 0.766], [2.168, 10.84, 0.766], [2.168, 2.168, 0.766], [6.504, 6.504, 0.766], [6.504, 10.84, 0.766], [6.504, 2.168, 0.766], [2.168, 8.672, 2.3], [2.168, 13.008, 2.3], [2.168, 4.336, 2.3], [6.504, 8.672, 2.3], [6.504, 13.008, 2.3], [6.504, 4.336, 2.3], [4.336, 4.336, 3.833], [4.336, 8.672, 3.833], [4.336, 0.0, 3.833], [0.0, 4.336, 3.833], [0.0, 8.672, 3.833], [0.0, 0.0, 3.833], [4.336, 6.504, 5.366], [4.336, 10.84, 5.366], [4.336, 2.168, 5.366], [0.0, 6.504, 5.366], [0.0, 10.84, 5.366], [0.0, 2.168, 5.366], [6.504, 2.161, 6.922], [6.504, 6.63, 6.891], [6.504, 10.887, 6.858], [2.168, 2.147, 6.95], [2.168, 6.443, 6.862], [2.168, 10.762, 6.885], [2.168, 4.36, 8.466], [6.504, 12.977, 8.454], [2.168, 8.592, 8.418], [6.504, 4.446, 8.43], [6.504, 8.789, 8.447], [2.168, 12.874, 8.501], [4.377, 0.011, 10.025], [4.328, 4.381, 10.01], [0.007, 4.381, 10.01], [8.631, 0.011, 10.025], [0.148, 8.488, 10.273], [4.188, 8.488, 10.273], [6.504, 6.894, 10.488], [2.168, 10.472, 10.774], [4.333, 2.189, 11.422], [8.675, 2.188, 11.422], [0.026, 5.901, 12.21], [4.471, 11.445, 12.183], [8.536, 11.445, 12.183], [4.31, 5.901, 12.21], [4.326, 8.814, 13.088], [8.682, 8.814, 13.088], [6.504, 3.025, 13.299], [2.168, 2.985, 13.298], [4.34, 0.689, 13.987], [8.668, 0.689, 13.987], [6.504, 6.859, 14.067], [2.168, 6.894, 14.072], [2.168, 11.131, 14.361], [6.504, 11.149, 14.39], [8.679, 4.694, 14.814], [4.328, 4.694, 14.813], [2.88, 8.962, 14.999], [1.455, 8.962, 14.999], [5.794, 8.952, 14.967], [7.214, 8.952, 14.968], [7.942, 2.562, 15.119], [3.608, 2.56, 15.126], [0.727, 2.56, 15.126], [5.066, 2.562, 15.119], [2.168, 0.99, 15.544], [6.504, 0.992, 15.542], [8.667, 7.468, 15.642], [4.341, 7.468, 15.642], [3.622, 12.4, 15.83], [0.713, 12.4, 15.83], [5.047, 12.399, 15.83], [7.96, 12.4, 15.83], [7.218, 5.903, 16.052], [5.789, 5.903, 16.051], [1.455, 5.913, 16.052], [2.881, 5.913, 16.052], [4.337, 10.202, 16.422], [-0.002, 10.202, 16.422], [6.504, 3.715, 16.594], [2.168, 3.715, 16.59], [6.504, 7.932, 17.172], [8.668, 1.418, 17.146], [2.168, 7.932, 17.174], [4.34, 1.418, 17.146], [4.334, 5.605, 17.867], [6.504, 12.089, 17.71], [8.673, 5.605, 17.867], [2.168, 12.088, 17.702], [5.043, 3.401, 18.402], [7.214, 9.92, 18.306], [0.708, 3.399, 18.394], [2.878, 9.919, 18.303], [5.793, 9.92, 18.306], [7.964, 3.401, 18.402], [1.457, 9.919, 18.303], [3.627, 3.399, 18.394], [6.504, 1.809, 18.671], [8.671, 8.341, 18.653], [2.168, 1.808, 18.658], [4.337, 8.341, 18.653], [5.799, 6.818, 19.223], [7.967, 0.282, 19.164], [1.463, 6.818, 19.223], [3.628, 0.282, 19.16], [5.04, 0.281, 19.164], [7.208, 6.818, 19.223], [0.707, 0.282, 19.16], [2.872, 6.818, 19.222], [6.504, 4.599, 19.831], [8.674, 11.102, 19.753], [2.168, 4.603, 19.829], [4.333, 11.102, 19.753], [6.504, 8.824, 20.396], [8.678, 2.299, 20.415], [2.168, 8.824, 20.395], [4.33, 2.299, 20.415], [4.334, 6.53, 21.048], [6.504, 0.011, 21.0], [8.674, 6.53, 21.048], [2.168, 0.009, 20.998], [5.04, 4.325, 21.648], [7.211, 10.822, 21.586], [0.706, 4.326, 21.646], [2.875, 10.822, 21.589], [5.796, 10.822, 21.586], [7.967, 4.325, 21.648], [1.46, 10.822, 21.589], [3.63, 4.325, 21.646], [6.504, 2.794, 22.167], [8.672, 9.296, 22.136], [2.168, 2.798, 22.165], [4.336, 9.296, 22.136], [5.796, 7.712, 22.469], [7.964, 1.207, 22.448], [1.461, 7.714, 22.469], [3.627, 1.209, 22.448], [5.044, 1.207, 22.448], [7.212, 7.712, 22.469], [0.708, 1.21, 22.448], [2.875, 7.714, 22.47], [6.504, 5.527, 23.066], [8.671, 12.028, 23.004], [2.168, 5.525, 23.079], [4.337, 12.028, 23.004], [6.504, 9.71, 23.617], [8.673, 3.204, 23.666], [2.168, 9.71, 23.623], [4.334, 3.204, 23.666]]}}, {"contact_face": "(001)", "contact_strains_percent": [-1.8, -3.5], "area_angstrom2": 112.8, "formula": "C64Ga48Ru16Sb54Sc66", "electron_barrier_eV": 0.3, "hole_barrier_eV": 0.24, "interface_energy_J_per_m2": -0.0, "rough_electron_barriers_at_the_semiconductors_upper_and_lower_faces_from_the_field_in_its_middle_eV": [0.08, 0.51], "depth_of_the_deepest_atom_whose_bonding_differs_from_the_bulks_angstrom": 4.5, "k_mesh": [4, 2, 1], "largest_force_eV_per_angstrom": 0.074, "relaxation_settled": true, "thickest_mixed_layer_angstrom": 2.7, "contact_atoms": 146, "contact_atoms_over_3.6_angstrom_from_the_semiconductors": 112, "structure_from_the_learned_potential": {"lattice_angstrom": [[8.672, 0.0, 0.0], [0.0, 13.008, 0.0], [-2.145, 3.534, 41.375]], "species": ["C", "C", "C", "C", "C", "C", "C", "C", "C", "C", "C", "C", "C", "C", "C", "C", "Sc", "Sc", "Sc", "Sc", "Sc", "Sc", "Sc", "Sc", "Sc", "Sc", "Sc", "Sc", "Sc", "Sc", "Sc", "Sc", "Ga", "Sb", "Sb", "Sb", "Sb", "Sb", "Sb", "Sb", "Sc", "Ga", "Ga", "Ga", "Ga", "Ga", "Sb", "Sb", "Sb", "Sb", "Sb", "Sb", "Ga", "Ga", "Ga", "Ga", "Ga", "Ga", "Sb", "Sb", "Sb", "Sb", "Sb", "Sb", "Ga", "Ga", "Ga", "Ga", "Ga", "Ga", "Sb", "Sb", "Sb", "Sb", "Sb", "Sb", "Ga", "Ga", "Ga", "Ga", "Ga", "Ga", "Sb", "Sb", "Sb", "Sb", "Sb", "Sb", "Ga", "Ga", "Ga", "Ga", "Ga", "Ga", "Sb", "Sb", "Sb", "Sb", "Sb", "Sb", "Ga", "Ga", "Ga", "Ga", "Ga", "Ga", "Sb", "Sb", "Sb", "Sb", "Sb", "Sb", "Ga", "Ga", "Ga", "Ga", "Ga", "Ga", "Sb", "Sb", "Sb", "Sb", "Sc", "Sb", "Sb", "Ga", "Ga", "Ga", "Ga", "Ga", "Sb", "Sb", "Sb", "Sb", "Sb", "Ga", "Sc", "Sc", "Sc", "Sc", "Sc", "Sc", "Sc", "Sc", "Sc", "Sc", "Sc", "Sc", "Sc", "Sc", "Sc", "Sc", "C", "C", "C", "C", "C", "C", "C", "C", "C", "C", "C", "C", "C", "C", "C", "C", "Ru", "Ru", "Ru", "Ru", "Ru", "Ru", "Ru", "Ru", "Sc", "Sc", "Sc", "Sc", "Sc", "Sc", "Sc", "Sc", "C", "C", "C", "C", "C", "C", "C", "C", "C", "C", "C", "C", "C", "C", "C", "C", "Sc", "Sc", "Sc", "Sc", "Sc", "Sc", "Sc", "Sc", "Sc", "Sc", "Sc", "Sc", "Sc", "Sc", "Sc", "Sc", "C", "C", "C", "C", "C", "C", "C", "C", "C", "C", "C", "C", "C", "C", "C", "C", "Ru", "Ru", "Ru", "Ru", "Ru", "Ru", "Ru", "Ru", "Sc", "Sc", "Sc", "Sc", "Sc", "Sc", "Sc", "Sc"], "cartesian_positions_angstrom": [[1.412, 11.599, -17.01], [2.837, 11.6, -17.005], [7.16, 11.617, -16.965], [5.749, 11.597, -16.959], [7.162, 8.339, -16.911], [7.165, 5.105, -16.892], [1.421, 1.845, -16.917], [1.417, 5.1, -16.891], [5.752, 8.349, -16.904], [2.826, 1.848, -16.914], [5.756, 5.103, -16.887], [2.826, 5.105, -16.886], [1.416, 8.348, -16.9], [7.162, 1.839, -16.906], [2.825, 8.353, -16.894], [5.759, 1.841, -16.904], [8.628, 0.215, -16.304], [8.607, 9.985, -16.298], [4.295, 0.222, -16.298], [4.297, 9.98, -16.281], [8.624, 3.459, -16.252], [4.294, 3.464, -16.248], [8.628, 6.729, -16.206], [4.288, 6.728, -16.201], [2.118, 11.57, -14.853], [6.461, 11.57, -14.716], [6.475, 8.427, -14.655], [6.482, 5.119, -14.63], [2.1, 5.123, -14.629], [2.094, 8.419, -14.624], [2.117, 1.825, -14.608], [6.47, 1.791, -14.577], [8.641, 10.057, -13.457], [0.034, 13.009, -13.4], [4.296, 3.454, -13.34], [4.233, 0.076, -13.356], [8.628, 3.46, -13.34], [4.302, 10.012, -13.272], [4.302, 6.752, -13.221], [8.622, 6.907, -13.219], [2.021, 11.16, -11.784], [6.501, 2.067, -11.718], [2.138, 2.183, -11.706], [6.915, 10.602, -11.642], [6.498, 6.45, -11.45], [2.119, 6.609, -11.409], [6.57, 12.865, -10.08], [2.149, 4.34, -10.034], [2.123, 8.852, -10.017], [6.49, 4.22, -10.013], [6.476, 8.617, -9.936], [2.194, 0.165, -9.843], [4.315, 4.34, -8.466], [4.421, 12.989, -8.463], [8.666, 4.341, -8.463], [4.26, 8.672, -8.443], [8.66, 0.005, -8.425], [0.01, 8.642, -8.427], [4.359, 2.163, -6.917], [4.331, 6.502, -6.913], [4.338, 10.837, -6.901], [-0.016, 2.179, -6.899], [0.0, 6.488, -6.897], [-0.001, 10.83, -6.901], [6.504, 10.84, -5.366], [6.504, 2.168, -5.366], [6.504, 6.504, -5.366], [2.168, 10.84, -5.366], [2.168, 2.168, -5.366], [2.168, 6.504, -5.366], [6.504, 13.008, -3.833], [6.504, 4.336, -3.833], [6.504, 8.672, -3.833], [2.168, 13.008, -3.833], [2.168, 4.336, -3.833], [2.168, 8.672, -3.833], [0.0, 8.672, -2.3], [0.0, 0.0, -2.3], [0.0, 4.336, -2.3], [4.336, 8.672, -2.3], [4.336, 0.0, -2.3], [4.336, 4.336, -2.3], [0.0, 10.84, -0.766], [0.0, 2.168, -0.766], [0.0, 6.504, -0.766], [4.336, 10.84, -0.766], [4.336, 2.168, -0.766], [4.336, 6.504, -0.766], [2.168, 6.504, 0.766], [2.168, 10.84, 0.766], [2.168, 2.168, 0.766], [6.504, 6.504, 0.766], [6.504, 10.84, 0.766], [6.504, 2.168, 0.766], [2.168, 8.672, 2.3], [2.168, 13.008, 2.3], [2.168, 4.336, 2.3], [6.504, 8.672, 2.3], [6.504, 13.008, 2.3], [6.504, 4.336, 2.3], [4.336, 4.336, 3.833], [4.336, 8.672, 3.833], [4.336, 0.0, 3.833], [0.0, 4.336, 3.833], [0.0, 8.672, 3.833], [0.0, 0.0, 3.833], [4.336, 6.504, 5.366], [4.336, 10.84, 5.366], [4.336, 2.168, 5.366], [0.0, 6.504, 5.366], [0.0, 10.84, 5.366], [0.0, 2.168, 5.366], [6.512, 2.248, 6.777], [6.411, 6.529, 6.986], [6.522, 10.657, 6.987], [2.159, 2.249, 6.779], [2.266, 6.532, 6.991], [2.149, 10.66, 6.983], [6.594, 0.049, 8.187], [2.088, 0.05, 8.187], [1.923, 4.254, 8.43], [6.75, 4.253, 8.426], [8.666, 6.56, 8.783], [2.188, 8.641, 8.954], [6.468, 8.637, 8.964], [4.336, 4.167, 9.382], [4.342, 0.262, 9.44], [0.004, 0.734, 9.664], [4.317, 8.614, 11.052], [8.653, 8.657, 11.164], [4.319, 2.168, 11.253], [8.654, 11.62, 11.321], [8.655, 5.267, 11.368], [4.318, 11.544, 11.363], [4.319, 5.77, 11.41], [8.656, 2.334, 11.469], [2.093, 0.485, 12.506], [6.536, 0.482, 12.51], [2.032, 7.054, 12.557], [6.601, 7.056, 12.559], [6.435, 3.776, 12.592], [2.2, 3.779, 12.593], [2.14, 10.19, 12.608], [6.494, 10.191, 12.611], [4.315, 8.615, 14.089], [8.652, 8.642, 14.14], [8.652, 2.13, 14.173], [4.316, 2.117, 14.178], [4.315, 11.885, 14.212], [8.652, 5.383, 14.237], [4.317, 5.402, 14.233], [8.652, 11.876, 14.221], [2.843, 0.509, 14.811], [5.788, 0.505, 14.811], [2.84, 7.028, 14.822], [5.792, 7.026, 14.822], [1.442, 0.486, 14.825], [7.189, 0.489, 14.825], [1.435, 7.019, 14.847], [7.197, 7.022, 14.848], [1.452, 3.761, 14.846], [7.18, 3.764, 14.846], [5.771, 10.232, 14.842], [2.861, 10.236, 14.842], [5.772, 3.744, 14.848], [1.448, 10.242, 14.85], [2.86, 3.747, 14.85], [7.184, 10.248, 14.851], [8.655, 10.256, 16.512], [4.318, 10.245, 16.496], [8.654, 0.496, 16.5], [4.318, 0.506, 16.493], [8.655, 3.759, 16.509], [4.318, 3.75, 16.505], [8.655, 7.017, 16.511], [4.319, 7.026, 16.494], [6.482, 11.878, 16.504], [2.152, 11.878, 16.504], [6.487, 2.125, 16.499], [2.148, 2.125, 16.499], [6.483, 5.386, 16.511], [2.152, 5.387, 16.511], [6.484, 8.634, 16.502], [2.152, 8.634, 16.502], [1.441, 10.254, 18.133], [5.776, 10.254, 18.129], [1.44, 0.493, 18.12], [5.775, 0.494, 18.119], [1.44, 3.754, 18.124], [5.776, 3.754, 18.123], [1.442, 7.01, 18.13], [5.774, 7.01, 18.127], [7.188, 10.256, 18.133], [2.854, 10.255, 18.13], [7.189, 0.494, 18.121], [2.854, 0.495, 18.12], [7.19, 3.756, 18.124], [2.853, 3.755, 18.124], [7.188, 7.011, 18.131], [2.856, 7.012, 18.128], [8.651, 11.881, 18.911], [4.314, 11.88, 18.908], [8.651, 2.125, 18.898], [4.315, 2.126, 18.899], [8.651, 5.384, 18.908], [4.315, 5.384, 18.906], [8.651, 8.634, 18.918], [4.315, 8.634, 18.913], [6.481, 10.257, 20.392], [2.146, 10.257, 20.394], [6.481, 0.497, 20.376], [2.146, 0.497, 20.378], [6.481, 3.762, 20.374], [2.146, 3.762, 20.376], [6.481, 7.016, 20.389], [2.147, 7.016, 20.39], [7.942, 11.872, 21.174], [3.606, 11.875, 21.175], [7.943, 2.124, 21.146], [3.607, 2.125, 21.15], [7.943, 5.392, 21.166], [3.607, 5.39, 21.168], [7.944, 8.634, 21.184], [3.607, 8.633, 21.185], [5.018, 11.878, 21.176], [0.684, 11.876, 21.177], [5.018, 2.128, 21.15], [0.682, 2.127, 21.15], [5.019, 5.392, 21.169], [0.684, 5.395, 21.169], [5.018, 8.636, 21.186], [0.683, 8.637, 21.187], [6.483, 11.873, 22.798], [2.148, 11.878, 22.805], [6.483, 2.136, 22.754], [2.148, 2.13, 22.76], [6.484, 5.391, 22.785], [2.149, 5.395, 22.789], [6.484, 8.643, 22.814], [2.148, 8.642, 22.818], [4.312, 0.5, 22.792], [8.651, 0.491, 22.789], [4.313, 3.761, 22.788], [8.653, 3.766, 22.781], [4.315, 7.014, 22.818], [8.651, 7.016, 22.817], [4.313, 10.258, 22.827], [8.652, 10.259, 22.827]]}, "structure_relaxed_in_r2scan": {"lattice_angstrom": [[8.672, 0.0, 0.0], [0.0, 13.008, 0.0], [-2.15, 3.541, 41.361]], "species": ["C", "C", "C", "C", "C", "C", "C", "C", "C", "C", "C", "C", "C", "C", "C", "C", "Sc", "Sc", "Sc", "Sc", "Sc", "Sc", "Sc", "Sc", "Sc", "Sc", "Sc", "Sc", "Sc", "Sc", "Sc", "Sc", "Ga", "Sb", "Sb", "Sb", "Sb", "Sb", "Sb", "Sb", "Sc", "Ga", "Ga", "Ga", "Ga", "Ga", "Sb", "Sb", "Sb", "Sb", "Sb", "Sb", "Ga", "Ga", "Ga", "Ga", "Ga", "Ga", "Sb", "Sb", "Sb", "Sb", "Sb", "Sb", "Ga", "Ga", "Ga", "Ga", "Ga", "Ga", "Sb", "Sb", "Sb", "Sb", "Sb", "Sb", "Ga", "Ga", "Ga", "Ga", "Ga", "Ga", "Sb", "Sb", "Sb", "Sb", "Sb", "Sb", "Ga", "Ga", "Ga", "Ga", "Ga", "Ga", "Sb", "Sb", "Sb", "Sb", "Sb", "Sb", "Ga", "Ga", "Ga", "Ga", "Ga", "Ga", "Sb", "Sb", "Sb", "Sb", "Sb", "Sb", "Ga", "Ga", "Ga", "Ga", "Ga", "Ga", "Sb", "Sb", "Sb", "Sb", "Sc", "Sb", "Sb", "Ga", "Ga", "Ga", "Ga", "Ga", "Sb", "Sb", "Sb", "Sb", "Sb", "Ga", "Sc", "Sc", "Sc", "Sc", "Sc", "Sc", "Sc", "Sc", "Sc", "Sc", "Sc", "Sc", "Sc", "Sc", "Sc", "Sc", "C", "C", "C", "C", "C", "C", "C", "C", "C", "C", "C", "C", "C", "C", "C", "C", "Ru", "Ru", "Ru", "Ru", "Ru", "Ru", "Ru", "Ru", "Sc", "Sc", "Sc", "Sc", "Sc", "Sc", "Sc", "Sc", "C", "C", "C", "C", "C", "C", "C", "C", "C", "C", "C", "C", "C", "C", "C", "C", "Sc", "Sc", "Sc", "Sc", "Sc", "Sc", "Sc", "Sc", "Sc", "Sc", "Sc", "Sc", "Sc", "Sc", "Sc", "Sc", "C", "C", "C", "C", "C", "C", "C", "C", "C", "C", "C", "C", "C", "C", "C", "C", "Ru", "Ru", "Ru", "Ru", "Ru", "Ru", "Ru", "Ru", "Sc", "Sc", "Sc", "Sc", "Sc", "Sc", "Sc", "Sc"], "cartesian_positions_angstrom": [[1.425, 11.638, -17.033], [2.833, 11.635, -17.034], [7.16, 11.646, -17.001], [5.761, 11.634, -17.0], [7.162, 8.351, -16.958], [7.161, 5.118, -16.915], [1.433, 1.871, -16.926], [1.431, 5.116, -16.912], [5.764, 8.363, -16.953], [2.823, 1.87, -16.923], [5.768, 5.12, -16.909], [2.824, 5.117, -16.909], [1.426, 8.361, -16.954], [7.158, 1.865, -16.915], [2.823, 8.365, -16.952], [5.771, 1.866, -16.913], [8.633, 0.247, -16.294], [8.617, 10.011, -16.344], [4.296, 0.251, -16.293], [4.297, 10.004, -16.345], [8.629, 3.475, -16.261], [4.301, 3.476, -16.257], [8.632, 6.738, -16.227], [4.292, 6.741, -16.227], [2.119, 11.573, -14.852], [6.473, 11.575, -14.751], [6.483, 8.444, -14.693], [6.487, 5.16, -14.64], [2.11, 5.16, -14.639], [2.099, 8.446, -14.677], [2.117, 1.838, -14.604], [6.482, 1.815, -14.57], [8.667, 10.059, -13.495], [0.039, 13.027, -13.407], [4.303, 3.492, -13.368], [4.23, 0.096, -13.376], [8.632, 3.512, -13.382], [4.304, 10.006, -13.341], [4.305, 6.776, -13.28], [8.628, 6.92, -13.281], [2.045, 11.127, -11.772], [6.516, 2.047, -11.731], [2.127, 2.208, -11.721], [6.901, 10.643, -11.684], [6.501, 6.45, -11.455], [2.126, 6.6, -11.431], [6.55, 12.885, -10.061], [2.153, 4.332, -10.022], [2.145, 8.836, -10.001], [6.494, 4.194, -10.018], [6.488, 8.641, -9.958], [2.175, 0.164, -9.855], [4.328, 4.339, -8.465], [4.402, 12.993, -8.456], [8.661, 4.344, -8.464], [4.29, 8.671, -8.435], [8.646, 0.006, -8.417], [0.006, 8.652, -8.428], [4.356, 2.161, -6.91], [4.335, 6.497, -6.907], [4.339, 10.841, -6.893], [-0.017, 2.18, -6.895], [-0.002, 6.491, -6.898], [-0.003, 10.836, -6.892], [6.504, 10.84, -5.366], [6.504, 2.168, -5.366], [6.504, 6.504, -5.366], [2.168, 10.84, -5.366], [2.168, 2.168, -5.366], [2.168, 6.504, -5.366], [6.504, 13.008, -3.833], [6.504, 4.336, -3.833], [6.504, 8.672, -3.833], [2.168, 13.008, -3.833], [2.168, 4.336, -3.833], [2.168, 8.672, -3.833], [0.0, 8.672, -2.3], [0.0, 0.0, -2.3], [0.0, 4.336, -2.3], [4.336, 8.672, -2.3], [4.336, 0.0, -2.3], [4.336, 4.336, -2.3], [0.0, 10.84, -0.766], [0.0, 2.168, -0.766], [0.0, 6.504, -0.766], [4.336, 10.84, -0.766], [4.336, 2.168, -0.766], [4.336, 6.504, -0.766], [2.168, 6.504, 0.766], [2.168, 10.84, 0.766], [2.168, 2.168, 0.766], [6.504, 6.504, 0.766], [6.504, 10.84, 0.766], [6.504, 2.168, 0.766], [2.168, 8.672, 2.3], [2.168, 13.008, 2.3], [2.168, 4.336, 2.3], [6.504, 8.672, 2.3], [6.504, 13.008, 2.3], [6.504, 4.336, 2.3], [4.336, 4.336, 3.833], [4.336, 8.672, 3.833], [4.336, 0.0, 3.833], [0.0, 4.336, 3.833], [0.0, 8.672, 3.833], [0.0, 0.0, 3.833], [4.336, 6.504, 5.366], [4.336, 10.84, 5.366], [4.336, 2.168, 5.366], [0.0, 6.504, 5.366], [0.0, 10.84, 5.366], [0.0, 2.168, 5.366], [6.511, 2.243, 6.794], [6.416, 6.54, 6.976], [6.526, 10.623, 6.988], [2.16, 2.242, 6.794], [2.258, 6.54, 6.973], [2.147, 10.622, 6.984], [6.598, 0.032, 8.206], [2.066, 0.03, 8.205], [1.892, 4.27, 8.432], [6.777, 4.268, 8.436], [8.673, 6.686, 8.849], [2.247, 8.61, 8.893], [6.427, 8.615, 8.913], [4.334, 4.207, 9.372], [4.331, 0.255, 9.462], [-0.004, 0.767, 9.697], [4.311, 8.635, 11.37], [8.644, 8.685, 11.387], [4.316, 2.193, 11.278], [8.649, 11.638, 11.386], [8.65, 5.388, 11.416], [4.313, 11.603, 11.451], [4.313, 5.785, 11.448], [8.651, 2.294, 11.574], [2.064, 0.508, 12.533], [6.562, 0.507, 12.534], [2.053, 7.113, 12.594], [6.569, 7.112, 12.598], [6.457, 3.821, 12.569], [2.17, 3.821, 12.57], [2.136, 10.208, 12.641], [6.488, 10.208, 12.641], [4.312, 8.65, 14.157], [8.648, 8.675, 14.176], [8.65, 2.156, 14.2], [4.314, 2.143, 14.192], [4.313, 11.925, 14.274], [8.65, 5.415, 14.28], [4.313, 5.423, 14.278], [8.649, 11.917, 14.273], [2.838, 0.548, 14.847], [5.788, 0.548, 14.848], [2.834, 7.051, 14.863], [5.791, 7.052, 14.864], [1.447, 0.521, 14.863], [7.179, 0.522, 14.863], [1.437, 7.05, 14.884], [7.189, 7.049, 14.884], [1.456, 3.793, 14.849], [7.17, 3.793, 14.849], [5.775, 10.278, 14.885], [2.85, 10.279, 14.884], [5.775, 3.769, 14.857], [1.448, 10.284, 14.886], [2.852, 3.769, 14.857], [7.177, 10.284, 14.887], [8.649, 10.176, 16.515], [4.313, 10.17, 16.507], [8.649, 0.636, 16.503], [4.313, 0.656, 16.491], [8.649, 3.68, 16.49], [4.313, 3.666, 16.487], [8.649, 7.154, 16.51], [4.313, 7.154, 16.499], [6.475, 11.913, 16.522], [2.151, 11.913, 16.522], [6.486, 2.158, 16.509], [2.141, 2.159, 16.509], [6.478, 5.413, 16.516], [2.148, 5.413, 16.516], [6.481, 8.664, 16.514], [2.145, 8.664, 16.514], [1.436, 10.28, 18.126], [5.771, 10.281, 18.123], [1.438, 0.535, 18.12], [5.769, 0.538, 18.118], [1.434, 3.782, 18.104], [5.769, 3.778, 18.104], [1.437, 7.046, 18.122], [5.77, 7.042, 18.119], [7.19, 10.28, 18.125], [2.855, 10.281, 18.124], [7.188, 0.535, 18.12], [2.857, 0.538, 18.118], [7.193, 3.782, 18.104], [2.857, 3.778, 18.104], [7.189, 7.045, 18.122], [2.856, 7.043, 18.119], [8.649, 11.914, 18.885], [4.313, 11.913, 18.883], [8.649, 2.157, 18.902], [4.313, 2.157, 18.902], [8.65, 5.414, 18.866], [4.313, 5.414, 18.864], [8.65, 8.661, 18.91], [4.313, 8.659, 18.908], [6.481, 10.28, 20.378], [2.145, 10.28, 20.379], [6.48, 0.526, 20.395], [2.146, 0.527, 20.396], [6.481, 3.798, 20.355], [2.146, 3.798, 20.356], [6.481, 7.035, 20.378], [2.146, 7.035, 20.378], [7.941, 11.892, 21.16], [3.606, 11.895, 21.16], [7.941, 2.175, 21.144], [3.606, 2.174, 21.143], [7.945, 5.421, 21.138], [3.609, 5.421, 21.137], [7.943, 8.654, 21.165], [3.606, 8.654, 21.165], [5.02, 11.894, 21.16], [0.684, 11.894, 21.16], [5.022, 2.176, 21.143], [0.685, 2.174, 21.144], [5.018, 5.421, 21.138], [0.683, 5.422, 21.138], [5.02, 8.654, 21.164], [0.684, 8.654, 21.166], [6.481, 11.77, 22.776], [2.145, 11.777, 22.778], [6.48, 2.295, 22.739], [2.147, 2.288, 22.742], [6.48, 5.408, 22.774], [2.147, 5.408, 22.776], [6.482, 8.671, 22.797], [2.145, 8.672, 22.8], [4.315, 0.531, 22.754], [8.646, 0.526, 22.751], [4.312, 3.809, 22.756], [8.65, 3.813, 22.754], [4.313, 7.035, 22.785], [8.651, 7.037, 22.786], [4.312, 10.263, 22.784], [8.65, 10.264, 22.786]]}}], "notes_on_the_results": {"notes": ["in cells 1 and 2 the two interfaces together are rich in the semiconductor's anions, as the search could choose among a face's endings and add atoms; a real contact with fewer to draw on could have another barrier", "at electron barriers under 0.20 eV the Fermi level is inside r²SCAN's own conduction band, whose electrons may hold the barrier up", "in all of its cells the two crystals have mixed, so the interface isn't abrupt: the barrier there is that of the mixed layer found, and not of the contact's own crystal and face, and the interface energy includes the heat of that reaction, as far as this thin cell and short search let it go", "the search could add or remove atoms at the chemical potentials given, as if from a reservoir, and the interface energy includes what that gained; had the two crystals been their only source, with pure elements left over, the same cells would give 1.52 J/m², or less if those elements reacted in turn", "the calculated gap is 0.2 to 0.4 eV narrower than the measured one"]}, "run_times": ["structure search with the learned potential PET-MAD, 4 runs (236 to 248 atoms): 849 to 1,423 s each on 16 vCPUs (AMD EPYC, Intel Xeon).", "r²SCAN relaxation in our DFT code, 2 runs (246 to 248 atoms): 712 to 813 s each on 60 vCPUs (AMD EPYC).", "r²SCAN single point in our DFT code (246 atoms): 645 s on 60 vCPUs (AMD EPYC).", "r²SCAN single point in our DFT code (248 atoms): 352 s on 60 vCPUs (Intel Xeon)."]}